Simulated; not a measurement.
{"formula": "Cu2Ta3S6", "space_group": "Cmc2_1", "property": "electric field gradients and quadrupole couplings", "method": {"name": "r²SCAN", "program": "dft", "known_error": "In our tests on 74 crystals, 83 quadrupole couplings of various elements lay typically 10% from the measured ones, and within 25% four times in five, though small ones can be far off."}, "notes": ["The gradients are for atoms at rest. Vzz is the tensor's principal value of largest size. A coupling is the size of eQVzz/h, for the isotope's tabulated quadrupole moment Q (Stone, IAEA, INDC(NDS)-0833, 2021). A site's number counts its element's sites in the structure's order.", "Spin–orbit coupling is left out, which can move the gradients at and beside Ta. In our tests it moved some heavy elements' by next to nothing, and Bi's in Bi₂Se₃ by over half."], "values": {"sites": {"Cu1": {"Vzz_1e21_V_per_m2": -3.22, "asymmetry": 0.37, "Vzz_axis": "towards a neighbouring S", "isotope": "63Cu", "quadrupole_coupling_size_MHz": 17.1, "highest_NQR_line_MHz": 8.75}, "Cu2": {"Vzz_1e21_V_per_m2": -3.3, "asymmetry": 0.27, "Vzz_axis": "towards a neighbouring S", "isotope": "63Cu", "quadrupole_coupling_size_MHz": 17.5, "highest_NQR_line_MHz": 8.88}, "Ta1": {"Vzz_1e21_V_per_m2": -6.72, "asymmetry": 0.25, "isotope": "181Ta", "quadrupole_coupling_size_MHz": 515, "highest_NQR_line_MHz": 110}, "Ta2": {"Vzz_1e21_V_per_m2": -8.16, "asymmetry": 0.1, "isotope": "181Ta", "quadrupole_coupling_size_MHz": 625, "highest_NQR_line_MHz": 134}, "Ta3": {"Vzz_1e21_V_per_m2": -9.88, "asymmetry": 0.31, "isotope": "181Ta", "quadrupole_coupling_size_MHz": 757, "highest_NQR_line_MHz": 161}, "S1": {"Vzz_1e21_V_per_m2": 1.23, "asymmetry": 0.17, "isotope": "33S", "quadrupole_coupling_size_MHz": 2.06, "highest_NQR_line_MHz": 1.03}, "S2": {"Vzz_1e21_V_per_m2": 2.97, "asymmetry": 0.32, "isotope": "33S", "quadrupole_coupling_size_MHz": 4.99, "highest_NQR_line_MHz": 2.54}, "S3": {"Vzz_1e21_V_per_m2": 1.21, "asymmetry": 0.14, "isotope": "33S", "quadrupole_coupling_size_MHz": 2.03, "highest_NQR_line_MHz": 1.02}, "S4": {"Vzz_1e21_V_per_m2": -2.55, "asymmetry": 0.65, "isotope": "33S", "quadrupole_coupling_size_MHz": 4.27, "highest_NQR_line_MHz": 2.28}, "S5": {"Vzz_1e21_V_per_m2": -3.09, "asymmetry": 0.53, "isotope": "33S", "quadrupole_coupling_size_MHz": 5.19, "highest_NQR_line_MHz": 2.71}, "S6": {"Vzz_1e21_V_per_m2": 3.2, "asymmetry": 0.68, "isotope": "33S", "quadrupole_coupling_size_MHz": 5.37, "highest_NQR_line_MHz": 2.88}}}, "structure": {"cell": {"a": 3.361, "b": 17.438, "c": 13.007}, "sites": [["Cu", "4a", 0, 0.0534, 0], ["Cu", "4a", 0, 0.2793, 0.073], ["Ta", "4a", 0, 0.0564, 0.7863], ["Ta", "4a", 0, 0.2784, 0.2868], ["Ta", "4a", 0, 0.3904, 0.7867], ["S", "4a", 0, 0.0547, 0.1683], ["S", "4a", 0, 0.0573, 0.4059], ["S", "4a", 0, 0.2782, 0.9041], ["S", "4a", 0, 0.2805, 0.6665], ["S", "4a", 0, 0.3859, 0.4082], ["S", "4a", 0, 0.3913, 0.1666]], "relaxed_in": "r²SCAN", "starting_structure": "a calculated one from the Materials Project"}, "ground_state": {"method": "r²SCAN", "program": "dft", "energy_above_hull_meV_per_atom": 0, "magnetic_order": "none"}, "notes_on_the_results": {"notes": ["By Löwdin's projections, Cu1's d orbitals hold 9.74 electrons, and dxy + dx²−y² − (dxz + dyz)/2 − dz² is +0.08, with z along the axis of Vzz; Cu2's d orbitals hold 9.74 electrons, and dxy + dx²−y² − (dxz + dyz)/2 − dz² is +0.08, with z along the axis of Vzz. These counts move charge from anions to cations, so they compare only between sites with like neighbours, and to about 0.03 electron. A positive imbalance makes Vzz more positive, but uneven p orbitals, which aren't counted, often outweigh it.", "At Ta1, Ta2, Ta3, S1, S2, S3, S4, S5 and S6, a coarser mesh of k-points may change the gradient by up to a quarter, or by 0.04 × 10²¹ V/m² where it is small."]}, "run_times": {"this_property": ["r²SCAN single point with electric field gradients, 2 runs (22 atoms): 21 s (240 k-points) and 45 s (480 k-points) on 16 vCPUs (AMD EPYC).", "r²SCAN single point (22 atoms, 240 k-points): 37 s on 16 vCPUs (AMD EPYC).", "Together these used 27 vCPU-minutes."]}}